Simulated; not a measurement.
{"formula": "MgCo6Ga5", "space_group": "Immm", "property": "relaxed structure and formation energy", "method": {"name": "r²SCAN", "program": "dft", "known_error": "On magnetic metals in our tests, it missed measured formation enthalpies by 0.08 eV per atom and volumes by 2% on average. Its competing phases and elements may have used any of our builds. Put on one zero, their energies agreed within 0.13 meV per atom in nine of ten, but about one magnetic run in fifty ended in another state."}, "notes": ["A learned potential took the relaxation's first steps, and DFT finished it. No distortion of lower symmetry was looked for, except any that an order of spins or orbitals brings, so the crystal may be unstable against one.", "The hull is built from a list of measured and predicted phases of these elements, in the same method. Most of those were relaxed by a learned potential and then loosely by DFT, which in a few left the potential's cell as it was.", "In our tests the cohesive energies of 22 transition metals missed by 0.4 eV per atom on average, and a compound carries its elements' errors in proportion.", "The states at the Fermi level are averaged over about 0.1 eV.", "A label such as Co1 counts that element's sites, in the structure's order.", "The formation energy is relative to hcp Mg, ferromagnetic fcc Co (lower in r²SCAN than its usual form) and α-Ga.", "Our list of phases has no other structure of this formula, so none was compared.", "r²SCAN puts the magnetic metals Cr, Fe and Co too low in energy beside many of their compounds, so one that has been made can seem unstable, most of all where that element is among its competing phases. In our tests, the formation energies of CoSb, Co₂P, Zr₂Co, HfCo₂, FeGe, FeSi and Cr₃Si lay about 0.1 to 0.2 eV per atom above measured ones, but those of Pt's alloys with Cr or Fe (CrPt₃, FePt, FePt₃ and Fe₃Pt) lay about as far below.", "r²SCAN can give a metal moments that are too large, or that the real one lacks, and can choose the wrong order."], "caution": "Some of these results are doubtful; see the notes after them.", "structure": {"cell": {"a": 4.099, "b": 5.686, "c": 12.287}, "sites": [["Mg", "2a", 0, 0, 0], ["Co", "4h", 0, 0.2358, 0.5], ["Co", "8l", 0, 0.2571, 0.1715], ["Ga", "2d", 0.5, 0, 0.5], ["Ga", "4i", 0, 0, 0.3317], ["Ga", "4j", 0.5, 0, 0.1598]], "relaxed_in": "r²SCAN", "before_relaxation": {"source": "a calculated one from the Alexandria database", "space_group": "Immm", "cell": {"a": 4.096, "b": 5.787, "c": 12.285}, "sites": [["Mg", "2a", 0, 0, 0], ["Co", "4h", 0, 0.2358, 0.5], ["Co", "8l", 0, 0.2572, 0.1714], ["Ga", "2d", 0.5, 0, 0.5], ["Ga", "4i", 0, 0, 0.3314], ["Ga", "4j", 0.5, 0, 0.16]]}}, "values": {"formation_energy_eV_per_atom": -0.156, "energy_above_hull_meV_per_atom": 21, "cohesive_energy_eV_per_atom": 3.84, "band_gap_eV": 0.0, "states_at_fermi_level_per_eV_per_atom": 0.24, "unenhanced_sommerfeld_coefficient_mJ_per_K2_per_mol_of_atoms": 0.58, "density_g_per_cm3": 8.43, "volume_Å3_per_atom": 11.93, "magnetic_order": "antiferromagnetic", "kind_of_order_is_decided_in_this_method": true, "net_moment_μB_per_formula_unit": 0.0, "dimensions_of_bonding": 3, "is_polar": false, "nearest_neighbours_Å": {"Co–Ga": 2.45, "Mg–Co": 2.54}, "neighbours": {"Mg": "8 Co (4 at 2.54 and 4 at 2.56 Å) and 6 Ga at 2.84 Å", "Co1": "6 Ga (2 at 2.45, 2 at 2.46 and 2 at 2.47 Å), 2 Mg at 2.54 Å and 6 Co (1 at 2.68, 4 at 2.94 and 1 at 3.00 Å)", "Co2": "7 Ga at 2.45 to 2.52 Å, 1 Mg at 2.56 Å and 6 Co at 2.76 to 2.94 Å", "Ga1": "8 Co (4 at 2.45 and 4 at 2.52 Å), 2 Mg at 2.84 Å and 4 Ga at 2.91 Å", "Ga2": "8 Co (2 at 2.45, 2 at 2.46 and 4 at 2.47 Å) and 6 Ga (2 at 2.84, 2 at 2.91 and 2 at 2.94 Å)", "Ga3": "8 Co (2 at 2.47, 2 at 2.49 and 4 at 2.52 Å), 2 Mg at 2.84 Å and 2 Ga at 2.84 Å"}, "lowest_mixture_of_other_formulas": [{"formula": "CoGa", "space_group": "Pm-3m", "share_of_atoms": 0.75, "formation_energy_eV_per_atom": -0.189, "structure_is_from": "the Materials Project"}, {"formula": "Mg2Co3Ga", "space_group": "R-3m", "share_of_atoms": 0.25, "formation_energy_eV_per_atom": -0.141, "structure_is_from": "our own calculations"}], "energy_above_that_mixture_meV_per_atom": 21}, "notes_on_the_results": {"notes": ["The relaxed crystal is itself among the listed phases, one from Alexandria.", "In its magnetic order, a distortion strains the crystal by up to 2.0%, which is averaged out in the structure that is given."]}, "run_times": {"relaxation_and_ground_state": ["The learned potential PET-OMat, first guess at the structure, which DFT may not use (12 atoms): 9 s on 4 vCPUs (AMD EPYC).", "r²SCAN single point (12 atoms, 64 k-points, spin-polarised): 4.3 min on 4 vCPUs (AMD EPYC).", "r²SCAN single point, 3 runs (12 atoms, 320 k-points, spin-polarised, light settings): 4.0 to 4.5 min each on 16 vCPUs (AMD EPYC), summing to 13 min.", "r²SCAN relaxation, 4 runs (spin-polarised): from 19 s (12 atoms, 243 k-points, 7 steps) to 35 s (24 atoms, 135 k-points, 6 steps) on 16 vCPUs (AMD EPYC), summing to 1.8 min.", "r²SCAN single point (12 atoms, 320 k-points, light settings): 12 s on 4 vCPUs (AMD EPYC).", "r²SCAN single point, 35 runs (spin-polarised): from 9 s (12 atoms, 320 k-points, light settings) to 46 s (24 atoms, 216 k-points, light settings) on 16 vCPUs (AMD EPYC), summing to 14 min.", "r²SCAN single point with band energies (24 atoms, 288 k-points, bands at 238 k-points, spin-polarised): 98 s on 16 vCPUs (AMD EPYC).", "Together these used 8.5 vCPU-hours."]}}